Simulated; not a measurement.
{"formula": "Y2Pd2Sn", "space_group": "C2/c", "property": "electric field gradients and quadrupole couplings", "method": {"name": "r²SCAN", "program": "our DFT code", "known_error": "In our tests on 74 crystals, 83 quadrupole couplings of various elements lay typically 10% from the measured ones, and within 25% four times in five, though small ones can be far off."}, "notes": ["The gradients are for atoms at rest. Vzz is the tensor's principal value of largest size. A coupling is the size of eQVzz/h, for the isotope's tabulated quadrupole moment Q (Stone, IAEA, INDC(NDS)-0833, 2021).", "Spin–orbit coupling is left out, which can move the gradients at and beside Sn. In our tests it moved some heavy elements' by next to nothing, and Bi's in Bi₂Se₃ by over half.", "The gradient at Pd is what is left of large parts that cancel. In our repeats of gradients over 0.3 × 10²¹ V/m² that passed our other checks, our DFT code's and VASP's sizes differed by over a quarter at 3 of 36 sites of Pd and 12 of 55 of Pt."], "caution": "Some of these results are doubtful; see the notes after them.", "structure": {"cell": {"a": 10.071, "b": 5.511, "c": 8.205, "beta": 106.09}, "sites": [["Y", "8f", 0.1521, 0.1606, 0.1509], ["Pd", "8f", 0.1325, 0.3637, 0.496], ["Sn", "4e", 0, 0.6951, 0.25]], "relaxed_in": "r²SCAN", "starting_structure": "a calculated one from the Alexandria database"}, "values": {"sites": {"Y": {"Vzz_1e21_V_per_m2": 3.43, "asymmetry": 0.15}, "Pd": {"Vzz_1e21_V_per_m2": 16.9, "asymmetry": 0.03, "Vzz_axis": "at 88° to its shortest bond (to Pd)", "isotope": "105Pd", "quadrupole_coupling_size_MHz": 270, "highest_NQR_line_MHz": 81.0}, "Sn": {"Vzz_1e21_V_per_m2": -1.26, "asymmetry": 0.88}}}, "ground_state": {"method": "r²SCAN", "program": "our DFT code", "energy_above_hull_meV_per_atom": 23, "magnetic_order": "none"}, "notes_on_the_results": {"notes": ["Among the atoms of Pd, Vzz lies along 2 different directions.", "By Löwdin's projections, Pd's d orbitals hold 9.33 electrons, and dxy + dx²−y² − (dxz + dyz)/2 − dz² is 0.00, with z along the axis of Vzz. These counts move charge from anions to cations, so they compare only between sites with like neighbours, and to about 0.03 electron. A positive imbalance makes Vzz more positive, but uneven p orbitals, which aren't counted, often outweigh it.", "At Y and Sn, a coarser mesh of k-points may change the gradient by up to a quarter, or by 0.04 × 10²¹ V/m² where it is small.", "Where the asymmetry is near 1, Vzz's sign and axis say little.", "The remaining notes are on the crystal's structure and ground state.", "The crystal lies 23 meV per atom above another structure of this formula, one built by analogy with a form of Ce₂Pd₂Sn, in space group P4/mbm."]}, "run_times": {"this_property": ["Our DFT code, r²SCAN single point with electric field gradients, 2 runs (10 atoms): 37 s (1,008 k-points) and 75 s (1,920 k-points) on 16 vCPUs (Intel Xeon).", "Our DFT code, r²SCAN single point (10 atoms, 405 k-points): 23 s on 16 vCPUs (Intel Xeon).", "Together these used 36 vCPU-minutes."]}}